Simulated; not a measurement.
{"formula": "MgCdS2", "space_group": "Cm", "property": "lattice thermal conductivity", "of": {"temperature_K": 600}, "method": {"name": "the phonons' Boltzmann equation with three-phonon, four-phonon and isotope scattering, and wave-like tunnelling between branches, on forces from r²SCAN", "program": "The DFT code, phono3py 4.13 and FourPhonon 1.3, with our own scripts for the force constants", "known_error": "In our tests near 300 K, some in PBEsol, crystals that were too anharmonic for this method or had imaginary modes came out at 0.3 to 4 times the measured value."}, "notes": ["Mg and Cd are ordered here on sites with like surroundings, over which a real sample may mix them at random. The conductivity is the ordered model's. Scattering by disorder is left out, so the disordered alloy's may be several times lower, above all where it mixes unlike masses.", "An element's sites are numbered in the order in which the structure lists them.", "Wavevectors q are in the reciprocal axes of the conventional cell.", "The remaining notes are on the crystal's structure and ground state.", "The gap in r²SCAN is typically 20 to 30% too narrow, by our tests."], "caution": "Some of these results are doubtful; see the notes after them.", "values": {"conductivity_W_per_m_K": null}, "structure": {"cell": {"a": 13.527, "b": 4.083, "c": 7.053, "beta": 100.11}, "sites": [["Mg", "2a", 0, 0, 0], ["Mg", "2a", 0.2528, 0, 0.754], ["Cd", "2a", 0.5027, 0, 0.5044], ["Cd", "2a", 0.7496, 0, 0.2451], ["S", "2a", 0.0692, 0, 0.7013], ["S", "2a", 0.3116, 0, 0.4454], ["S", "2a", 0.5583, 0, 0.178], ["S", "2a", 0.816, 0, 0.9287]], "relaxed_in": "r²SCAN", "starting_structure": "a calculated one from the Alexandria database"}, "ground_state": {"method": "r²SCAN", "program": "dft", "energy_above_hull_meV_per_atom": 17, "magnetic_order": "none"}, "notes_on_the_results": {"notes": ["The conductivity isn't settled, since in displacements as large as thermal motion's at 600 K the cubic forces are 30.7% of the harmonic ones, and we trust force constants of the lattice at rest only up to 30%. Its phonons' widths are on average 3.1% of their frequencies. The fitted force constants give no imaginary phonon.", "The solution itself came to 3.60 W/(m K), as a mean over directions. That and the figures below may be far off, and count as no values. In our tests, crystals that were too anharmonic mostly came out at 0.4 to 0.9 times their measured conductivities, but CuI at 4 times. The force constants were fitted to the forces in 178 randomly displaced supercells, with Born charges found by perturbation theory with r²SCAN.", "By direction, the solution came to 3.10 W/(m K) along a, 4.39 along b and 3.30 along c.", "The heat capacity is 1.68 MJ/(m³ K). In displacements as large as classical thermal motion's, the cubic forces are 31% of the harmonic ones. The strongest bonds set that figure, which says little of a loosely held atom. Over all the modes, most of which carry little heat, the phonons' widths are on average 3.1% of their frequencies. Four-phonon collisions make 23% of the scattering of those that carry the heat.", "Half of the heat is carried by phonons below 35 cm⁻¹, and nine tenths below 125, in a spectrum that reaches 392 and whose widest gap runs from 294 to 322. Half is carried by free paths of over 60 nm, in modes that hold 0.63% of the heat capacity. Half is carried by phonons that are faster than 2.4 km/s, and half by those that live longer than 25 ps. These medians follow whichever modes still carry the heat, so more scattering can raise them.", "By frequency, in steps of 20 cm⁻¹ from zero, the shares of the heat are 14, 46, 17, 4, 4, 4, 4 and 2%, with 4% above 160. By branch, counted from the lowest at each wavevector, the first 6 carry 25, 31, 19, 3, 3 and 2%, and the other 18 together 17%.", "These are the 8 modes with the largest shares of the heat on this mesh of 1,350 wavevectors, each with its number of equivalent wavevectors, its frequency, speed and lifetime, and their joint share: branch 3 at q = (1/5, 0, 0), ×2, 28 cm⁻¹, 5.2 km/s, 77 ps, 3.4%; branch 3 at q = (0, 0, 1/9), ×2, 25 cm⁻¹, 4.8 km/s, 72 ps, 2.9%; branch 3 at q = (0, 1/15, 0), ×2, 26 cm⁻¹, 4.4 km/s, 60 ps, 2.2%; branch 2 at q = (0, 1/15, 1/9), ×4, 20 cm⁻¹, 3.3 km/s, 67 ps, 2.2%; branch 2 at q = (0, 0, 1/9), ×2, 14 cm⁻¹, 2.6 km/s, 170 ps, 2.0%; branch 3 at q = (0, 1/15, 1/9), ×4, 38 cm⁻¹, 4.7 km/s, 28 ps, 1.8%; branch 3 at q = (1/5, 1/15, 0), ×4, 35 cm⁻¹, 4.3 km/s, 29 ps, 1.6%; branch 2 at q = (0, 1/15, 0), ×2, 17 cm⁻¹, 3.1 km/s, 92 ps, 1.6%. The modes nearest Γ also stand for the longer waves that the mesh misses, so their shares, and those of the lowest frequencies, depend on the mesh. The four-phonon rates are sampled at random, so the lifetime and share of a mode that is scattered mostly that way can be far off.", "It would be 32% higher without four-phonon scattering, 1% higher with one isotope of each element, and 2% lower by relaxation times, which treat every collision as resisting the flow. Tunnelling between modes gives 4% of it, or 0.16 W/(m K), which is left out of the shares of the heat above. Our own correction for the longest sound waves, which phono3py's mesh samples poorly, gives 13% of the conductivity. In grains of 100 nm, whose walls scatter every phonon, it is 2.22 W/(m K), or 62% as much. That includes 0.16 W/(m K) of tunnelling, which was calculated again with the walls' scattering added to the modes' widths. Of the heat in those grains, tunnelling aside, half is carried below 47 cm⁻¹ and nine tenths below 143, and the lowest three branches carry 60%. With tunnelling, the conductivity within such a grain is 1.72 W/(m K) along a, 3.13 along b and 1.82 along c. Tunnelling isn't calculated again for the mean values without four-phonon scattering and with one isotope of each element, but is held at 0.16 W/(m K).", "By the fitted force constants, the lowest optical mode at Γ is 47 cm⁻¹, moving the atoms mostly along b, with 83% of its kinetic energy on Cd (42% on Cd2 and 40% on Cd1) and 16% on S; and the lowest mode of the waves that double the cell, at the zone-boundary point q = (1, 0, 0), is 39 cm⁻¹, moving the atoms mostly along b, with 79% of its kinetic energy on Cd (40% on Cd2 and 39% on Cd1) and 19% on S. Under 40 cm⁻¹ the fit can be off by tens of cm⁻¹, and can hide a weak instability. A mode can be low because its atoms are heavy, so these shares needn't show which atom is held most loosely.", "A separate calculation of its harmonic spectrum, by frozen waves, found no imaginary mode at its own wavevectors."]}, "run_times": {"this_property": ["Drawing of randomly displaced supercells: 1 s on 4 vCPUs (Intel Xeon).", "r²SCAN single point, 96 runs: from 9 s (32 atoms, 12 k-points) to 32 s (40 atoms, 3×3×3 k-mesh) on 16 vCPUs (AMD EPYC), summing to 21 min.", "r²SCAN single point, 86 runs: from 10 s (24 atoms, 2×2×2 k-mesh) to 32 s (40 atoms, 6 k-points) on 4 vCPUs (AMD EPYC), summing to 29 min.", "r²SCAN DFPT permittivity and Born charges with their ground state (8 atoms, 80 k-points, further k-points of its own for the field's response): 27 s on 16 vCPUs (AMD EPYC).", "phono3py and FourPhonon, phonon Boltzmann transport with three-phonon scattering and randomly sampled four-phonon processes, after a fit of force constants to given forces (8 atoms, 1,350 three-phonon q-points): 5.7 min on 16 vCPUs (AMD EPYC).", "Together these used 9.1 vCPU-hours."]}}